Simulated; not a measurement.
{"title": "The residual resistivity of Pt2Al3 (space group P-3m1) with vacancies on sites of Pt, 6.0 for each 100 of all its sites, which is 15% of its Pt sites", "composition, at.%": {"Al": 63.8, "Pt": 36.2}, "the perfect crystal": "Pt2Al3 (space group P-3m1), P-3m1 (164)", "series": ["The residual resistivity of Pt2Al3 (space group P-3m1) with vacancies on sites of Pt", "The residual resistivity of Pt2Al3 (space group P-3m1) with defects, about 6 for each 100 of all the crystal's sites", "The residual resistivity of aluminides with vacancies on sites of the other element, about 6 for each 100 of all the crystal's sites"], "method": "The Kubo–Greenwood formula, summed by our own script on the levels and velocities of plane-wave PAW DFT in VASP 6.6.1, in r²SCAN, PBEsol and LDA, all on structures that PBEsol relaxed at 400 eV on 2×2×2 k-points. Each method has one self-consistent run on each cell, on 8 other inequivalent k-points, at 400 eV, with a Gaussian smearing of 0.1 eV and the PBE PAW datasets Al and Pt. The runs have no spin, and no moments were tried. A periodic cell conducts perfectly by itself, so each one's conductivity, as a mean over directions, was summed with an added scattering rate η of 0.1 to 0.5 eV (a Lorentzian's half width), and fitted to 1/(ρ + aη) + cη. The result is the cells' mean ρ, and the extrapolation is our own. The atoms are at rest, so it leaves out phonons, as well as grain boundaries, surfaces, spin–orbit coupling and localisation beyond the cell.", "structures found by": "Three supercells of different shapes each had 120 Al and 80 Pt sites. In each, 12 random Pt atoms were taken out. Each cell was shaken and relaxed on the learned potential PET-MAD, and PBEsol then relaxed its atoms and its cell. The disorder is frozen in, and wasn't annealed. We didn't calculate whether the crystal would hold so much, or would hold it in this form, so a real film may instead have other defects, clusters or a second phase.", "our tests": "We compared about 680 of our results with about 3 defects for each 100 sites, in PBEsol, with the dilute limit by another method and program, which they needn't match exactly. In hosts with ample carriers, about 530 defects with no spin gave a median of 0.99 times that limit, with four fifths between 0.78 and 1.22 times, and all between 0.3 and 2.5. Another 70 weak scatterers, whose limit is under 5 µΩ·cm, gave 0.8 to 2.3 times, and 34 that were run with spin 0.2 to 1.9. In semimetals and other hosts with few carriers, 46 gave 0.1 to 3.3 times. That leaves out the cases that we call unresolved and ten whose guests lay in another place, and no larger amount was compared. The functionals share these errors, so their spread is no bound on them.", "lab check": "This method narrowly passed its lab check on crystals. r²SCAN (or PBEsol, for three with moments) was off by a factor of 1.32 on average, where our limit for passing is 1.35, against the measured residual resistivities of 21 crystals with 2 to 26% of vacancies or solutes. It gave 0.6 to 1.3 times the measured value, but 3.5 times for one nitride whose perfect crystal is unstable. It put in the right order all ten pairs that differ only in amount, and whose measured values differ by over 20%. None had interstitials or exchanged atoms, and none was of NiAl, TiN, Ru, Mo, Rh or Ir.", "doubts": ["Spin–orbit coupling, which these values lack, raised the resistivity of a lone defect of their sort by 22% in our other runs.", "Some of these results are doubtful; see the notes after them."], "results": {"r²SCAN": {"the residual resistivity, in µΩ·cm": 58.3, "the same from each cell alone, µΩ·cm": [72.4, 36.4, 66.2], "the same from η of 0.2 to 0.6 eV, µΩ·cm": 65.4, "the same for the perfect crystal, which should give zero, µΩ·cm": 0.6, "states at the Fermi level, per eV and atom": 0.19, "the perfect crystal's states there": 0.16}, "PBEsol": {"the residual resistivity, in µΩ·cm": 57.1, "the same from each cell alone, µΩ·cm": [70.0, 35.7, 65.5], "the same from η of 0.2 to 0.6 eV, µΩ·cm": 63.8, "the same for the perfect crystal, which should give zero, µΩ·cm": 0.8, "states at the Fermi level, per eV and atom": 0.21, "the perfect crystal's states there": 0.16}, "LDA": {"the residual resistivity, in µΩ·cm": 57.6, "the same from each cell alone, µΩ·cm": [70.7, 36.3, 65.8], "the same from η of 0.2 to 0.6 eV, µΩ·cm": 64.3, "the same for the perfect crystal, which should give zero, µΩ·cm": 0.8, "states at the Fermi level, per eV and atom": 0.21, "the perfect crystal's states there": 0.16}}, "the methods' range, as % of their mean": 2, "the resistivity over the number of defects for each 100 of all the sites, µΩ·cm": {"r²SCAN": 9.7, "PBEsol": 9.5, "LDA": 9.6}, "each element's rough share of the states at the Fermi level within the atoms' spheres, in r²SCAN, %": {"Al": 25, "Pt": 75}, "the relaxed cells, in PBEsol": {"density, g/cm³": 8.82, "the perfect crystal's density, g/cm³": 9.86, "swelling over the perfect crystal with as many sites, % by volume (unsure by 0.5 points or more)": -2.1, "the largest principal strain of any cell against the perfect crystal, at equal volumes, % (unsure by up to 2 points)": 0.4, "rms move of the atoms from their sites, Å": 0.07, "shortest and typical distance from an atom of the first element to the nearest of the second, Å": {"Pt–Pt": [2.88, 2.93], "Pt–Al": [2.44, 2.49], "Al–Al": [2.66, 2.84]}}, "the first cell": {"vectors, Å": [[4.175, -7.246, 10.273], [-12.558, -7.239, 0.019], [6.284, -10.842, -10.263]], "atoms, Å": [["Al", -0.02, -21.71, 0.01], ["Al", -0.02, -19.28, 3.35], ["Al", -2.15, -13.28, -8.43], ["Al", -2.09, -18.01, -5.17], ["Al", -2.1, -15.57, -1.84], ["Al", 0.05, -16.92, -3.31], ["Al", -2.11, -18.06, 0.02], ["Al", -2.09, -15.67, 3.32], ["Al", 0.0, -16.85, 1.82], ["Al", -4.11, -14.49, -5.21], ["Al", -4.19, -12.03, -1.71], ["Al", -2.13, -13.29, -3.23], ["Al", -4.09, -14.3, 0.04], ["Al", -4.16, -12.09, 3.25], ["Al", -2.05, -13.26, 1.76], ["Al", -4.19, -14.48, 5.18], ["Al", -4.18, -12.07, 8.49], ["Al", -2.07, -13.25, 6.98], ["Al", -6.26, -10.86, -5.11], ["Al", -6.25, -8.41, -1.78], ["Al", -4.18, -9.66, -3.3], ["Al", -6.21, -10.88, -0.03], ["Al", -6.27, -8.44, 3.35], ["Al", -4.18, -9.65, 1.82], ["Al", -6.29, -10.86, 5.17], ["Al", -0.01, -19.29, -1.77], ["Al", -4.18, -9.64, 6.98], ["Al", -8.35, -7.23, 0.03], ["Al", -2.08, -15.68, -6.85], ["Al", -6.29, -6.02, 1.85], ["Al", 2.1, -18.08, -0.03], ["Al", 2.09, -15.68, 3.33], ["Al", 4.23, -16.83, 1.77], ["Al", -0.03, -14.49, -5.09], ["Al", 0.06, -12.09, -1.74], ["Al", 2.13, -13.26, -3.37], ["Al", 0.01, -14.39, 0.04], ["Al", 0.0, -12.07, 3.34], ["Al", 2.06, -13.27, 1.76], ["Al", 0.0, -14.43, 5.15], ["Al", -4.14, -4.83, -1.72], ["Al", -2.07, -6.06, -3.25], ["Al", -2.08, -10.85, -5.11], ["Al", -2.06, -8.48, -1.78], ["Al", 0.0, -9.68, -3.3], ["Al", -2.18, -11.01, 0.03], ["Al", -2.09, -8.42, 3.34], ["Al", 0.01, -9.65, 1.85], ["Al", -2.08, -10.87, 5.2], ["Al", 4.17, -19.26, -1.7], ["Al", 0.05, -9.57, 7.05], ["Al", -4.13, -7.18, 0.12], ["Al", 2.12, -15.71, -6.93], ["Al", -2.1, -6.04, 1.74], ["Al", -4.16, -7.27, 5.17], ["Al", 2.11, -15.67, -1.79], ["Al", 4.19, -16.87, -3.28], ["Al", 4.24, -21.56, 0.06], ["Al", 0.08, -12.12, -6.95], ["Al", 2.07, -13.1, -8.52], ["Al", 6.23, -18.14, 0.05], ["Al", 6.26, -15.69, 3.26], ["Al", 8.3, -16.85, 1.74], ["Al", 4.13, -14.44, -5.06], ["Al", 4.16, -12.05, -1.77], ["Al", 6.28, -13.26, -3.31], ["Al", 4.1, -14.33, -0.05], ["Al", 4.15, -12.07, 3.24], ["Al", 6.26, -13.33, 1.75], ["Al", 2.07, -10.97, -5.06], ["Al", 2.07, -8.48, -1.81], ["Al", 4.2, -9.64, -3.33], ["Al", 2.19, -11.0, 0.08], ["Al", 2.07, -8.45, 3.41], ["Al", 4.21, -9.59, 1.82], ["Al", 2.09, -10.78, 5.09], ["Al", 1.98, -8.5, 8.54], ["Al", 4.23, -9.69, 6.95], ["Al", 0.0, -7.25, -5.14], ["Al", 0.0, -4.87, -1.8], ["Al", 2.09, -6.05, -3.34], ["Al", -0.05, -7.24, 0.09], ["Al", -0.01, -4.86, 3.31], ["Al", 2.12, -6.05, 1.82], ["Al", 0.05, -7.27, 5.12], ["Al", 6.23, -15.68, -1.7], ["Al", 2.06, -5.99, 6.97], ["Al", -2.13, -3.63, 0.07], ["Al", 4.08, -12.14, -6.98], ["Al", 0.05, -2.45, 1.79], ["Al", 8.3, -14.51, -0.12], ["Al", -4.19, -19.3, 3.32], ["Al", -2.11, -20.51, 1.82], ["Al", 6.26, -10.86, -5.16], ["Al", -6.31, -15.67, -1.8], ["Al", -4.24, -16.89, -3.32], ["Al", 6.25, -10.85, -0.07], ["Al", -6.25, -15.69, 3.34], ["Al", -4.17, -16.89, 1.81], ["Al", 6.28, -10.88, 5.14], ["Al", -6.29, -15.7, 8.48], ["Al", -8.36, -9.64, -3.3], ["Al", 4.17, -7.26, -5.16], ["Al", -8.38, -12.08, -1.8], ["Al", -6.27, -13.27, -3.3], ["Al", 4.18, -7.24, -0.03], ["Al", -8.38, -12.05, 3.34], ["Al", -6.31, -13.29, 1.81], ["Al", 4.15, -7.27, 5.05], ["Al", -2.1, -22.93, -1.79], ["Al", -6.28, -13.27, 6.97], ["Al", 2.09, -3.62, -0.03], ["Al", -4.2, -19.29, -6.93], ["Al", -8.39, -9.64, 1.83], ["Al", 8.35, -14.44, -5.14], ["Al", -4.21, -19.27, -1.79], ["Al", -2.11, -20.51, -3.3], ["Al", 4.11, -7.29, 10.2], ["Al", -6.31, -15.7, -6.94], ["Al", -4.18, -16.85, -8.43], ["Pt", -0.01, -19.26, 0.86], ["Pt", -2.04, -13.26, -5.95], ["Pt", -0.02, -16.8, -0.86], ["Pt", -2.11, -15.62, 0.82], ["Pt", 0.0, -16.88, 4.32], ["Pt", -4.17, -12.1, -4.24], ["Pt", -2.09, -13.26, 4.3], ["Pt", -4.18, -12.06, 6.0], ["Pt", -6.24, -5.99, -0.8], ["Pt", -2.09, -15.68, 6.01], ["Pt", -4.15, -9.64, -0.8], ["Pt", -6.26, -8.47, 0.87], ["Pt", -4.17, -9.68, 4.3], ["Pt", -0.02, -19.29, -4.26], ["Pt", 2.14, -20.48, -0.77], ["Pt", -2.07, -15.65, -9.38], ["Pt", 0.01, -16.85, -5.91], ["Pt", 2.12, -15.63, 0.83], ["Pt", 0.03, -9.71, -6.03], ["Pt", -0.01, -12.12, -4.22], ["Pt", 0.0, -12.05, 0.82], ["Pt", 2.09, -13.25, 4.3], ["Pt", 0.06, -12.01, 6.1], ["Pt", -2.07, -8.45, -4.28], ["Pt", 0.01, -9.67, -0.82], ["Pt", -2.09, -8.48, 0.84], ["Pt", -0.01, -9.66, 4.35], ["Pt", -2.05, -8.44, 6.05], ["Pt", -4.18, -4.7, 0.85], ["Pt", -2.09, -6.02, 4.29], ["Pt", 2.07, -15.64, -4.29], ["Pt", 4.2, -16.89, -0.76], ["Pt", 4.13, -9.71, -6.06], ["Pt", 4.19, -12.05, -4.31], ["Pt", 6.2, -13.26, -0.79], ["Pt", 6.24, -13.28, 4.23], ["Pt", 2.09, -8.48, -4.33], ["Pt", 4.15, -9.69, -0.81], ["Pt", 2.1, -8.47, 0.88], ["Pt", 4.18, -9.67, 4.31], ["Pt", -0.13, -2.43, -0.84], ["Pt", 4.16, -12.08, 5.99], ["Pt", 2.07, -6.06, -0.85], ["Pt", -0.01, -4.84, 0.82], ["Pt", 2.09, -6.05, 4.34], ["Pt", 6.27, -15.68, -4.25], ["Pt", 8.3, -16.95, -0.8], ["Pt", 6.22, -13.28, -6.02], ["Pt", -4.22, -19.32, 0.85], ["Pt", -6.27, -13.27, -5.97], ["Pt", -6.28, -15.67, -4.29], ["Pt", -4.17, -16.82, -0.86], ["Pt", -6.24, -15.68, 0.85], ["Pt", -4.18, -16.89, 4.31], ["Pt", -6.31, -15.68, 5.99], ["Pt", -8.36, -9.65, -0.82], ["Pt", -8.38, -12.08, -4.29], ["Pt", -6.23, -13.26, -0.8], ["Pt", -8.35, -12.05, 0.85], ["Pt", -6.26, -13.26, 4.28], ["Pt", -8.38, -12.1, 5.99], ["Pt", -6.3, -13.28, 9.45], ["Pt", -10.5, -8.43, 0.85], ["Pt", -8.38, -9.64, 4.31], ["Pt", -4.18, -19.28, -4.28], ["Pt", -2.12, -20.5, -0.83], ["Pt", -2.15, -22.94, 0.85], ["Pt", -4.18, -16.87, -5.93]]}, "notes_on_the_results": {"doubts": ["In r²SCAN, PBEsol and LDA the cells differ so much that the value is over 15% unsure."]}, "run_times": ["relaxations with the learned potential PET-MAD, and not DFT, 4 runs (188 to 200 atoms): 42 to 47 s each on 4 vCPUs (AMD EPYC).", "PBEsol relaxation, in VASP, 4 runs (188 to 200 atoms): 512 to 1,954 s each on 32 vCPUs (AMD EPYC, Intel Xeon).", "r²SCAN single point with optical matrix elements, in VASP, 6 runs (188 to 200 atoms): 1,073 to 2,332 s each on 32 vCPUs (AMD EPYC, Intel Xeon).", "PBEsol single point with optical matrix elements, in VASP, 6 runs (188 to 200 atoms): 607 to 1,290 s each on 32 vCPUs (AMD EPYC, Intel Xeon).", "LDA single point with optical matrix elements, in VASP, 6 runs (188 to 200 atoms): 767 to 1,881 s each on 32 vCPUs (AMD EPYC, Intel Xeon)."]}